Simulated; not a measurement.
{"formula": "CrPt6Ga", "space_group": "P4/mmm", "property": "Bader charges", "method": {"name": "r²SCAN, with Bader's analysis of the density", "program": "our DFT code", "known_error": "In our tests on over 100 crystals, our DFT code's and VASP's mean charges of an element differed by 0.01 e in the median, and by about 0.3 e at most, in perchlorates, where our DFT code's match a calculation with all the electrons."}, "notes": ["A Bader charge is not an oxidation state: in a salt it's usually smaller, and in an alloy it also counts how the atoms share the space.", "Our own script averages the atoms' charges, and gives any maximum of the density on a bond between two like atoms of a non-metal or metalloid to those atoms.", "Electrons between the atoms, as in an electride, count as an atom's unless the density has a maximum there.", "The values leave out spin–orbit coupling.", "The remaining notes are on the crystal's structure and ground state.", "r²SCAN puts the magnetic metals Cr, Fe and Co too low in energy beside many of their compounds, so one that has been made can seem unstable, most of all where that element is among its competing phases.", "r²SCAN can give a metal moments that are too large, or that the real one lacks, and can choose the wrong order."], "structure": {"cell": {"a": 3.909, "c": 7.792}, "sites": [["Cr", "1a", 0, 0, 0], ["Pt", "1c", 0.5, 0.5, 0], ["Pt", "1d", 0.5, 0.5, 0.5], ["Pt", "4i", 0, 0.5, 0.2492], ["Ga", "1b", 0, 0, 0.5]], "relaxed_in": "r²SCAN", "starting_structure": "a calculated one from the Alexandria database"}, "values": {"mean_charges_e": {"Cr": 1.2, "Pt": -0.36, "Ga": 0.99}, "mean_basin_volumes_Å3": {"Cr": 9.4, "Pt": 16.6, "Ga": 10.3}}, "ground_state": {"method": "r²SCAN", "program": "our DFT code", "energy_above_hull_meV_per_atom": 20, "magnetic_order": "ferromagnetic"}, "run_times": {"this_property": ["Our DFT code, r²SCAN single point with Bader charges (8 atoms, 784 k-points, spin-polarised): 87 s on 4 vCPUs (AMD EPYC)."]}}